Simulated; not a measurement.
{"formula": "PdAuIn2", "space_group": "P-3m1", "property": "Mössbauer parameters", "of": {"nucleus": "197Au"}, "method": {"name": "r²SCAN", "program": "dft", "known_error": "Those of linear gold(I) were 11 to 38% too small, and those of square-planar gold(III) up to 1.9 mm/s off, most of all where the measured one is near zero."}, "notes": ["Spin–orbit coupling is left out, which can move the gradients at and beside Au and In. In our tests it moved some heavy elements' by next to nothing, and Bi's in Bi₂Se₃ by over half.", "The line was fitted to shifts from −1.47 to +2.45 mm/s, so one outside that range may be further off."], "values": {"sites": {"Au": {"isomer_shift_mm_per_s": null, "quadrupole_splitting_mm_per_s": -3.51, "Vzz_1e21_V_per_m2": -33.1, "asymmetry": 0, "Vzz_axis": "along c (towards a neighbouring Pd)"}}}, "structure": {"cell": {"a": 4.233, "c": 5.484}, "sites": [["Pd", "1a", 0, 0, 0], ["Au", "1b", 0, 0, 0.5], ["In", "2d", "1/3", "2/3", 0.2332]], "relaxed_in": "r²SCAN", "starting_structure": "a calculated one, made by putting other elements into a structure from the Materials Project or the Crystallography Open Database and relaxing it with the learned potential PET-OMat"}, "ground_state": {"method": "r²SCAN", "program": "dft", "energy_above_hull_meV_per_atom": 14, "magnetic_order": "none"}, "notes_on_the_results": {"notes": ["The parameters are for atoms at rest. Velocities are for the γ ray of 77.3 keV. The splitting has the sign of eQVzz, for the ground level's tabulated quadrupole moment Q of +547 mb (Stone, IAEA, INDC(NDS)-0833, 2021).", "At Au the isomer shift comes out as +3.53 mm/s.", "By Löwdin's projections in the DFT code, Au's d orbitals hold 9.62 electrons, and dxy + dx²−y² − (dxz + dyz)/2 − dz² is +0.04, with z along the axis of Vzz. These counts move charge from anions to cations, so they compare only between sites with like neighbours, and to about 0.03 electron. A positive imbalance makes Vzz more positive, but uneven p orbitals, which aren't counted, often outweigh it.", "The isomer shift is against a source in Pt, from the density at the nucleus by a straight line that is fitted to the measured shifts of 12 sites. It misses those by nearly a fifth of their range, so the shift isn't given as a value."]}, "run_times": {"this_property": ["r²SCAN single point with electric field gradients (4 atoms, 13,122 k-points): 2.0 min on 4 vCPUs (Intel Xeon).", "r²SCAN single point with electric field gradients on a coarser k-mesh as a check (4 atoms, 5,445 k-points): 30 s on 4 vCPUs (Intel Xeon).", "r²SCAN single point (4 atoms, 2,916 k-points): 22 s on 4 vCPUs (AMD EPYC).", "Together these used 12 vCPU-minutes."]}}